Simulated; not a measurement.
{"formula": "Cr2CoGe", "space_group": "F-43m", "property": "relaxed structure and formation energy", "method": {"name": "r²SCAN", "program": "dft", "known_error": "On magnetic metals in our tests, it missed measured formation enthalpies by 0.08 eV per atom and volumes by 2% on average. Its competing phases and elements may have used any of our builds. Put on one zero, their energies agreed within 0.13 meV per atom in nine of ten, but about one magnetic run in fifty ended in another state."}, "notes": ["A learned potential took the relaxation's first steps, and DFT finished it. No distortion of lower symmetry was looked for, except any that an order of spins or orbitals brings, so the crystal may be unstable against one.", "The hull is built from a list of measured and predicted phases of these elements, in the same method. Most of those were relaxed by a learned potential and then loosely by DFT, which in a few left the potential's cell as it was.", "In our tests the cohesive energies of 22 transition metals missed by 0.4 eV per atom on average, and a compound carries its elements' errors in proportion.", "The states at the Fermi level are averaged over about 0.1 eV.", "A label such as Cr1 counts that element's sites, in the structure's order.", "Our list of phases has no other structure of this formula, so none was compared.", "r²SCAN puts the magnetic metals Cr, Fe and Co too low in energy beside many of their compounds, so one that has been made can seem unstable, most of all where that element is among its competing phases. In our tests, the formation energies of CoSb, Co₂P, Zr₂Co, HfCo₂, FeGe, FeSi and Cr₃Si lay about 0.1 to 0.2 eV per atom above measured ones, but those of Pt's alloys with Cr or Fe (CrPt₃, FePt, FePt₃ and Fe₃Pt) lay about as far below.", "r²SCAN can give a metal moments that are too large, or that the real one lacks, and can choose the wrong order.", "r²SCAN's large moments on Cr made several metals' volumes over 5% too large in our tests."], "values": {"formation_energy_eV_per_atom": -0.002, "energy_above_hull_meV_per_atom": 92, "cohesive_energy_eV_per_atom": 3.9, "band_gap_eV": 0.0, "states_at_fermi_level_per_eV_per_atom": 0.38, "unenhanced_sommerfeld_coefficient_mJ_per_K2_per_mol_of_atoms": 0.91, "density_g_per_cm3": 7.76, "volume_Å3_per_atom": 12.59, "magnetic_order": "ferrimagnetic", "kind_of_order_is_decided_in_this_method": true, "net_moment_μB_per_formula_unit": 1.03, "dimensions_of_bonding": 3, "is_polar": false, "nearest_neighbours_Å": {"Cr–Co": 2.54, "Cr–Cr": 2.54, "Cr–Ge": 2.54}, "neighbours": {"Cr1": "4 Cr at 2.54 Å, 4 Ge at 2.54 Å and 6 Co at 2.93 Å", "Cr2": "4 Co at 2.54 Å, 4 Cr at 2.54 Å and 6 Ge at 2.93 Å", "Co": "10 Cr (4 at 2.54 and 6 at 2.93 Å) and 4 Ge at 2.54 Å", "Ge": "10 Cr (4 at 2.54 and 6 at 2.93 Å) and 4 Co at 2.54 Å"}, "lowest_mixture_of_other_formulas": [{"formula": "CrCoGe", "space_group": "Pnma", "share_of_atoms": 0.75, "formation_energy_eV_per_atom": -0.124, "structure_is_by_analogy": true}, {"formula": "Cr", "share_of_atoms": 0.25}], "energy_above_that_mixture_meV_per_atom": 92}, "structure": {"cell": {"a": 5.863}, "sites": [["Cr", "4a", 0, 0, 0], ["Cr", "4c", 0.25, 0.25, 0.25], ["Co", "4b", 0.5, 0.5, 0.5], ["Ge", "4d", 0.75, 0.75, 0.75]], "relaxed_in": "r²SCAN", "before_relaxation": {"source": "a calculated one from the Open Quantum Materials Database", "space_group": "F-43m", "cell": {"a": 5.798}, "sites": [["Cr", "4a", 0, 0, 0], ["Cr", "4c", 0.25, 0.25, 0.25], ["Co", "4b", 0.5, 0.5, 0.5], ["Ge", "4d", 0.75, 0.75, 0.75]]}}, "notes_on_the_results": {"notes": ["The formation energy is relative to antiferromagnetic bcc Cr, ferromagnetic fcc Co (lower in r²SCAN than its usual form) and diamond Ge.", "The CrCoGe in the mixture lies 41 meV per atom below a measured form, which is in space group P6_3/mmc (COD 8101260)."]}, "run_times": {"relaxation_and_ground_state": ["The learned potential PET-OMat, first guess at the structure, which DFT may not use (4 atoms): 9 s on 4 vCPUs (Intel Xeon).", "r²SCAN single point, 13 runs: from 6 s (4 atoms, 6×6×6 k-mesh, spin-polarised) to 30 s (8 atoms, 432 k-points, spin-polarised, light settings) on 4 vCPUs (Intel Xeon), summing to 2.7 min.", "r²SCAN single point (8 atoms, 840 k-points, spin-polarised): 12 s on 16 vCPUs (Intel Xeon).", "r²SCAN relaxation, with its SCF unconverged (4 atoms, 9×9×9 k-mesh, spin-polarised): 82 s on 4 vCPUs (Intel Xeon).", "r²SCAN relaxation (4 atoms, 9×9×9 k-mesh, spin-polarised, 5 steps): 35 s on 16 vCPUs (Intel Xeon).", "r²SCAN relaxation, 2 runs (spin-polarised): 21 s (4 atoms, 16×16×16 k-mesh, 4 steps) and 22 s (8 atoms, 392 k-points, 9 steps) on 16 vCPUs (Intel Xeon).", "r²SCAN single point with band energies, 2 runs (4 atoms, 16×16×16 k-mesh, spin-polarised): 24 s (bands at 8 k-points) and 32 s (bands at 145 k-points) on 4 vCPUs (Intel Xeon).", "Together these used 45 vCPU-minutes."]}}